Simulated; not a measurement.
{"formula": "CeIrIn5", "space_group": "P4/mmm", "property": "phonon-limited electrical resistivity", "method": {"name": "An attempt at harmonic phonons and their coupling to each spin's electrons by linear response in PBEsol, without spin–orbit coupling, and then at the Boltzmann equation with the spins held as they came out, whose result our own script scales to the converged plasma energies", "program": "dft"}, "notes": ["Magnons and disorder of the spins are left out. They add to the resistivity and mix the two spins' currents, the more so the nearer the ordering temperature is, which isn't calculated here. PBEsol treats the f electrons of Ce as ordinary band electrons, which is wrong where they are nearly localised. Spin–orbit coupling, which mixes the spins, is left out too, and may matter with Ce and Ir.", "These numbers are for spins that are held in order, which can itself make directions differ. If the real crystal orders only below 300 K, or not at all, then at 300 K its current isn't polarised, and any disordered moments may scatter more than the phonons do.", "It's in PBEsol since we don't run r²SCAN's linear response on magnets.", "The remaining notes are on the crystal's structure and ground state.", "r²SCAN leaves the 4f electron of trivalent Ce at the Fermi level, which can make an insulator a metal. A partly filled 4f shell has several states in r²SCAN, and a calculation can end in one that is up to 0.1 eV per atom above the lowest.", "r²SCAN can give a metal moments that are too large, or that the real one lacks, and can choose the wrong order."], "caution": "Some of these results are doubtful; see the notes after them.", "structure": {"cell": {"a": 4.698, "c": 7.506}, "sites": [["Ce", "1a", 0, 0, 0], ["Ir", "1b", 0, 0, 0.5], ["In", "1c", 0.5, 0.5, 0], ["In", "4i", 0, 0.5, 0.3042]], "relaxed_in": "r²SCAN", "starting_structure": "a calculated one from the Materials Project"}, "values": {"resistivity_300K_microohm_cm": null}, "ground_state": {"method": "r²SCAN", "program": "dft", "energy_above_hull_meV_per_atom": 0, "magnetic_order": "antiferromagnetic"}, "notes_on_the_results": {"notes": ["No value is given. PBEsol loses or turns 48% of its moments, so the response would be of another state than the ground state's. Either state may be the real one.", "Its moments change by 26% with the smearing and k-points of the linear response, so they are too fragile for it. The run's numbers follow all the same. They may be far off.", "The DFT code relaxed the crystal again in PBEsol, starting from the ground state's magnetic order, where its volume is 3.5% smaller. The moments within its atoms' spheres are 48% below the ground state's. Linear response gave its harmonic phonons and their coupling to each spin's electrons, on a mesh that stands for a supercell 15 Å wide.", "With the spins held as they came out, the Boltzmann equation gives a perfect crystal 31.4 μΩ cm from phonons at 300 K, as the inverse of its mean conductivity. It is 25.7 in the plane of a and b, and 56.4 along c. The mean free path, weighted by the current, is 6.48 nm.", "Carriers, in PBEsol: those of each spin have a plasma energy of 1.96 eV and 0.68 states per eV per atom, with λ = 0.18 and λ_tr = 0.22. λ_tr counts each collision by how much it turns the current.", "The two spins conduct alike along every direction, so the current isn't polarised.", "By Drude's formula, the resistivity is scaled from the plasma energies on the Fermi surface's mesh to the converged ones. On half as many points along each axis of that mesh, it differs by up to 21%. For a spin that carries much of the current, the density of states on the mesh for the Fermi surface is 9% below the converged one, so λ is probably about as much too low. The phonons' own mesh wasn't refined. The phonons were calculated directly at none of the wavevectors that would double the magnetic cell, so an instability there could be missed."], "on_the_method": {"known_error": "It leaves out magnons and disorder of the spins, and in our tests it gave 0.24 to 0.79 times the measured resistivities of seven magnets that are ordered at 300 K, and Fe's current a polarisation of 21%, against 77% measured in a film (arXiv:2412.20531), but no crystal in those tests has f electrons among its bands. Those runs had passed the checks that this one failed."}}, "run_times": {"this_property": ["PBEsol single point, 2 runs (14 atoms, spin-polarised): 14 s (32 k-points) and 39 s (288 k-points) on 4 vCPUs (AMD EPYC).", "PBEsol relaxation (14 atoms, 147 k-points, spin-polarised, 5 steps): 14 s on 16 vCPUs (AMD EPYC).", "PBEsol DFPT electron–phonon coupling with its ground state and Boltzmann resistivity (14 atoms, 72 k-points, 9-point q-mesh, 1,944-point fine k- and q-mesh, spin-polarised): 83 min on 60 vCPUs (Intel Xeon).", "Together these used 83 vCPU-hours."]}}